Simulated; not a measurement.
{"formula": "Y2O3", "space_group": "Ia-3", "property": "the gap and the moments in HISS, a hybrid with two range separations", "method": {"name": "a middle-range hybrid, starting from the crystal as relaxed in r²SCAN", "program": "dft", "run_in": "HISS", "in_general": "HISS has exact exchange only at middle range (Lucero et al., 2012). Spin–orbit coupling and zero-point motion are left out. Allowing for those, in our tests it usually beat HSE06 in main-group semiconductors above 1.5 eV (tetrahedral ones mostly within 0.3), copper and silver halides, and wide-gap ionic crystals, though there it stays too narrow. Narrower gaps were too wide, and transition-metal oxides' by up to 3 eV. The DFT code gives the levels and the moments, and our own scripts find the band edges among them.", "caveats": ["The authors of HISS fitted its three parameters partly to the band gaps of a small set of solids, and this crystal may have been among them."]}, "notes": ["The DFT code calculated the crystal as relaxed in r²SCAN, with no atom moved, in HISS, which has exact exchange only at middle range, on PBE: at most 36%, where two electrons are 0.8 Å apart, and none where they meet or are far apart."], "values": {"band_gap_by_HISS_in_eV": 6.42, "excess_of_the_least_direct_gap_over_the_band_gap_by_HISS_in_eV": 0.04}, "structure": {"cell": {"a": 10.61}, "sites": [["Y", "8a", 0, 0, 0], ["Y", "24d", 0.2825, 0, 0.25], ["O", "48e", 0.0983, 0.1408, 0.6299]], "relaxed_in": "r²SCAN", "starting_structure": "a measured one from the Crystallography Open Database"}, "notes_on_the_results": {"notes": ["Band gap (HISS): 6.42 eV, indirect, from a point near k = (0.53, 0, 0) to Γ. The least direct gap is 6.46 eV, at Γ. r²SCAN's own gap is 4.67 eV, and its least direct gap is 4.70 eV. Here k is in the reciprocal axes of the conventional cell."]}, "run_times": {"this_calculation": ["HISS single point with band energies (40 atoms, 2×2×2 k-mesh, bands at 2 k-points): 71 s on 16 vCPUs (AMD EPYC)."]}}